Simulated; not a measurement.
{"formula": "Ba3In4O9", "space_group": "R32", "property": "vacancy", "of": {"defect": "O vacancy", "charge": 0}, "method": {"name": "r²SCAN supercell, relaxed in a fixed cell", "program": "dft", "known_error": "In 25 pure metals the vacancy's energy was 0.3 eV from the measured one on average and up to 1.1 eV off, and O's in twelve oxides 0.8 eV and up to 1.9; no alloy or metallic compound was checked, and of magnetic compounds only two oxides, whose O vacancies were 0.3 and 0.9 eV too high."}, "notes": ["Only the neutral defect was calculated, though in a crystal with a gap a charged one may cost less.", "An element's sites are numbered in the order in which the structure lists them.", "The remaining notes are on the crystal's structure and ground state.", "The gap of an oxide of Zn, Cd, In or tetravalent Sn in r²SCAN is often half the real one."], "values": {"formation_energy_with_its_atom_put_in_its_element_eV": null, "element_as": null, "change_of_net_moment_muB": null}, "structure": {"cell": {"a": 5.91, "c": 24.476}, "sites": [["Ba", "3a", 0, 0, 0], ["Ba", "6c", 0, 0, 0.4196], ["In", "6c", 0, 0, 0.1593], ["In", "6c", 0, 0, 0.2822], ["O", "9d", 0.4595, 0, 0], ["O", "18f", 0.0129, 0.5396, 0.4434]], "relaxed_in": "r²SCAN", "starting_structure": "a calculated one, made by putting other elements into a structure from the Materials Project or the Crystallography Open Database and relaxing it with the learned potential PET-OMat"}, "ground_state": {"method": "r²SCAN", "program": "dft", "energy_above_hull_meV_per_atom": 18, "magnetic_order": "none"}, "notes_on_the_results": {"notes": ["Its energy isn't settled. Of the 31 atoms over 5.0 Å away, it moves 2 by more than the 0.5 Å that is allowed. The largest such move is O's 0.61 Å, so the supercell may be too small for it, or the crystal unstable. The crystal itself has a lower form, into which the defect lets it relax. With the atom put back, the supercell of 64 atoms relaxes to 5 meV per atom under the crystal, or 0.34 eV in all. There O has moved furthest, by 0.50 Å, and to within 0.1 Å the space group is R3. In a supercell of 64 atoms that repeats every 10.6 Å, the calculation gave 4.11 eV for the vacancy on O2, against O₂ molecules. The vacancy is set against the supercell relaxed without it, which lies 0.34 eV under the undistorted crystal. A lone vacancy's energy in this crystal may be very different, so nothing here counts as a value. A learned potential (PET-OMat) gave DFT its first guess."]}, "run_times": {"this_property": ["The learned potential PET-OMat, relaxations of a supercell with a vacancy (63 atoms, 2 defect positions): 81 s on 16 vCPUs (AMD EPYC).", "r²SCAN relaxation in a fixed cell (63 atoms, 9 k-points, 13 steps): 6 s on one H100 GPU.", "r²SCAN relaxation in a fixed cell, 6 runs (9 k-points): from 85 s (63 atoms, 8 steps) to 6.5 min (63 atoms, 18 steps) on 4 vCPUs, summing to 18 min.", "r²SCAN single point, 3 runs (63 atoms, 9 k-points, spin-polarised): 20 to 39 s each on 16 vCPUs, summing to 80 s.", "r²SCAN single point, 5 runs (63 atoms, 9 k-points, spin-polarised): 4 s each on one H100 GPU, summing to 20 s.", "r²SCAN single point, 10 runs: from 7 s (16 atoms, 108 k-points) to 3.1 min (64 atoms, 3×3×3 k-mesh) on 4 vCPUs, summing to 17 min.", "Together these used 3.0 vCPU-hours and 26 s of an H100.", "Its runs, timed or not, include those on the perfect crystal, but not any shared ones behind its element's energy."]}}